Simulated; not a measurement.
{"formula": "SmVO3", "space_group": "P2_1/c", "property": "refractive index and optical absorption", "method": {"name": "r²SCAN+U by independent particles, moved to HSE06's gap, without excitons, local fields, phonons or spin–orbit coupling", "program": "our DFT code", "known_error": "We have no test on magnets or with 4f electrons held in the core, and in our tests on 54 other crystals with direct gaps over 1.2 eV, it missed the refractive index measured below the gap by 3% on average."}, "notes": ["The onsets share the error of HSE06's gap. In our tests on seven magnetic oxides of Ti or V, HSE06's gap was 0.9 to 2.2 eV wider than the measured one.", "Coordinates of k are in the reciprocal axes of the conventional cell.", "The remaining notes are on the crystal's structure and ground state.", "Sm is calculated as trivalent, with its 4f electrons held in the core, so their moment and levels are left out. Its PAW file is pslibrary's, regenerated with an added f projector that was set by agreement with VASP.", "Sm's empty 4f level may really lie below the conduction band, and narrow the gap.", "In our tests on oxides, the gap in r²SCAN with a U missed measured ones by 0.5 eV on average, and was about as often too wide as too narrow.", "r²SCAN+U can choose the wrong magnetic order, or give one to a crystal that really has none.", "With a U, an order of the d orbitals can distort a crystal far more than it really does."], "caution": "Some of these results are doubtful; see the notes after them.", "values": {"refractive_index_at_long_wavelengths": 2.19, "electronic_permittivity": 4.8, "refractive_index_at_589_nm": 2.28, "refractive_index_at_589_nm_by_polarisation": {"along b": 2.2, "along c": 2.21, "along a": 2.45}, "birefringence_at_long_wavelengths": 0.141, "birefringence_at_589_nm": 0.253, "abbe_number": 11, "onset_of_direct_absorption_at_1_per_μm_eV": 2.96, "onset_above_band_gap_eV": 0.17, "onset_of_direct_absorption_at_10_per_μm_eV": 3.04, "direct_absorption_at_589_nm_per_μm": 0, "efficiency_of_an_ideal_solar_cell_0.5_μm_thick_by_direct_absorption_percent": 4.3}, "structure": {"cell": {"a": 7.611, "b": 5.384, "c": 5.682, "beta": 90.17}, "sites": [["Sm", "4e", 0.2499, 0.018, 0.4362], ["V", "2a", 0, 0, 0], ["V", "2b", 0.5, 0, 0], ["O", "4e", 0.0497, 0.2022, 0.6953], ["O", "4e", 0.2502, 0.5965, 0.5288], ["O", "4e", 0.4483, 0.1925, 0.7068]], "relaxed_in": "r²SCAN+U (U = 1 eV on V)", "starting_structure": "a calculated one from the Materials Project"}, "ground_state": {"method": "r²SCAN+U", "program": "our DFT code", "energy_above_hull_meV_per_atom": 0, "magnetic_order_without_4f_moments": "antiferromagnetic"}, "notes_on_the_results": {"notes": ["Every transition is moved up by 1.41 eV, which makes the least direct gap 2.79 eV, as in HSE06. That is also its band gap.", "The transition across r²SCAN+U's least direct gap, at the zone-boundary point k = (0, 0.5, 0.5), is forbidden or nearly so: its Kane energy 2|p|²/m is under 0.01 eV. The first transition at that point whose mean Kane energy is 1 eV or more lies 2.69 eV higher.", "The polarisations' onsets lie close together: their spread, from where one reaches 1 per μm to where all do, is 0.07 eV.", "The mean indices, the absorption, its onsets and the efficiency are from n and k averaged over the three principal polarisations, whose permittivities are the eigenvalues of the complex tensor. The electronic permittivity is the mean of those eigenvalues in the static limit, and so needn't be the mean index squared.", "Sunlight (AM1.5G) offers 3.2 mA/cm² above the band gap of 2.79 eV, of which a film 500 nm thick on a mirror, with no reflection at its front, absorbs 1.9. With only the radiative loss of a perfect absorber with that gap, a film's efficiency would be 4.3%. That is as uncertain as the absorption near the edge.", "The shift exceeds the gap that it corrects, so the strength of the absorption near the edge is uncertain. Where that absorption is strong, the index is uncertain too, even at long wavelengths. In a magnet one shift for all transitions is crude, and those within an ion's own shell, which colour many such crystals, are missing. The 4f electrons of Sm are held in the core, so every transition from or to them is missing, and the real crystal can absorb light below these onsets.", "The remaining notes are on the crystal's structure and ground state.", "The crystal's structure is within 0.1 Å of space group Pnma.", "The crystal's relaxation began in space group Pnma with 20 atoms in the primitive cell, and didn't keep that symmetry."]}, "run_times": {"this_property": ["Our DFT code, HSE06 single point with band energies, 2 runs (20 atoms, 36 k-points, bands at 7 k-points, spin-polarised): 20 min each on 16 vCPUs (Intel Xeon).", "Our DFT code, PBEsol+U single point, 2 runs (20 atoms, 12 k-points, spin-polarised): 7 to 19 s each on 16 vCPUs (Intel Xeon).", "Our DFT code, PBEsol+U search for the lowest filling of the orbitals (20 atoms, 12 k-points, spin-polarised, light settings): 64 s on 16 vCPUs (Intel Xeon).", "Our DFT code, r²SCAN+U single point with independent-particle optics, 2 runs (20 atoms, 160 k-points, spin-polarised): 1.8 min (1 k-point for the optics, 66 empty bands) and 37 min (94 empty bands, k·p interpolation between the k-points) on 16 vCPUs (Intel Xeon).", "Together these used 21 vCPU-hours."]}}